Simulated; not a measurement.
{"formula": "Na3Ba3BiAs2", "space_group": "P-62m", "property": "spin–orbit splittings at the band edges", "method": {"name": "r²SCAN with spin–orbit coupling", "program": "dft", "known_error": "In our tests on 11 semiconductors with no atom heavier than tellurium, r²SCAN's split-off energies were typically 5% under the measured ones (in Carrier and Wei, arXiv:cond-mat/0403409), while its gaps are usually too narrow, and its spin splittings have had only one test against measurement (Sakano et al., arXiv:1205.3005)."}, "notes": ["The bands, and so the gap, were made self-consistent with spin–orbit coupling, with no atom moved.", "The remaining notes are on the crystal's structure and ground state.", "Without spin–orbit coupling, the gap in r²SCAN+rVV10 of a compound of Pb, Bi or Po can be far wider than the real one, as it is in PbTe and Bi₂Te₃.", "With spin–orbit coupling a gap in r²SCAN+rVV10 is usually too narrow, so it needn't be nearer the real one than the gap without."], "values": {"r²SCAN_gap_without_the_coupling_eV": 1.2, "r²SCAN_gap_with_the_coupling_eV": 0.97, "valence_top_at": "Γ", "conduction_bottom_at": "Γ", "valence_spin_splitting_meV": 0, "valence_spin_splitting_coefficient_α_eV_Å": "under 0.05", "conduction_spin_splitting_meV": 0, "conduction_spin_splitting_coefficient_α_eV_Å": "under 0.05"}, "structure": {"cell": {"a": 8.213, "c": 4.883}, "sites": [["Na", "3f", 0.2512, 0, 0], ["Ba", "3g", 0.5682, 0, 0.5], ["Bi", "1b", 0, 0, 0.5], ["As", "2c", "1/3", "2/3", 0]], "relaxed_in": "r²SCAN+rVV10", "starting_structure": "a calculated one from the Open Quantum Materials Database"}, "ground_state": {"method": "r²SCAN+rVV10", "program": "dft", "energy_above_hull_meV_per_atom": 4, "magnetic_order": "none"}, "notes_on_the_results": {"notes": ["Without the coupling, neither edge is a threefold level that lies clear of the other bands, so no split-off energy is given.", "Spins at the valence edge: the band's two branches lie within 1 meV of each other. Near Γ they have no splitting that is linear in k, or one with a coefficient under 0.05 eV Å.", "Spins at the conduction edge: the band's two branches lie within 1 meV of each other. Near Γ they have no splitting that is linear in k, or one with a coefficient under 0.05 eV Å."]}, "run_times": {"this_property": ["r²SCAN single point, 2 runs (9 atoms): 9 s (45 k-points) and 21 s (200 k-points) on 4 vCPUs (Intel Xeon).", "r²SCAN single point with band energies, 2 runs (9 atoms, 45 k-points): 10 s (bands at 3 k-points) and 25 s (bands at 49 k-points) on 4 vCPUs (Intel Xeon).", "r²SCAN+SOC single point with band energies (9 atoms, 45 k-points, with a search for the band edges over many further k-points): 15 s on 16 vCPUs (AMD EPYC).", "Together these used 8.3 vCPU-minutes."]}}